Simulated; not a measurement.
{"formula": "Bi2Ir2O7", "space_group": "Fd-3m", "property": "core-level shift in X-ray photoemission", "of": {"line": "O 1s", "reference": "IrO₂, in space group 136"}, "method": {"name": "r²SCAN without spin–orbit coupling, with a core electron lifted to the Fermi level on one atom in a supercell of 88 atoms, and the valence electrons relaxed (ΔSCF). Our own script subtracts the reference crystal's result", "program": "VASP 6.6.1", "known_error": "In our tests on 43 lines of metals it missed the measured shifts by 0.3 eV on average, and Pd's and Pt's in intermetallics were about 0.6 too high."}, "notes": ["The sites of O are numbered as the structure lists them, and a value without a site is the mean over its atoms.", "A positive shift is a higher binding energy than the reference's. The initial-state part is from the level's depth in the ground state, and the screening part is positive where the hole is screened less well than in the reference. Satellites, vibrations and surfaces are left out.", "The level's depth is from the crystal's own cell, and the screening part from two runs of the supercell with the same settings, with the hole and without. There the hole's atom is a species of its own, and the others may have softer PAW files.", "The reference was calculated at its measured structure."], "values": {"binding_energy_from_the_fermi_level_eV": 529.56, "binding_energy_shift_eV": -0.44, "initial_state_part_eV": -0.53, "screening_part_eV": 0.09, "binding_energy_from_the_fermi_level_by_site_eV": {"O1": 529.6, "O2": 529.56}, "binding_energy_shift_by_site_eV": {"O1": -0.4, "O2": -0.44}, "initial_state_part_by_site_eV": {"O1": -0.8, "O2": -0.49}, "screening_part_by_site_eV": {"O1": 0.4, "O2": 0.04}, "counted_from": "the Fermi level", "reference_counted_from": "the Fermi level"}, "structure": {"origin_choice": 2, "cell": {"a": 10.333}, "sites": [["Bi", "16c", 0, 0, 0], ["Ir", "16d", 0.5, 0.5, 0.5], ["O", "8a", 0.125, 0.125, 0.125], ["O", "48f", 0.4191, 0.125, 0.125]], "relaxed_in": "r²SCAN", "starting_structure": "a calculated one from the Materials Project"}, "ground_state": {"method": "r²SCAN", "program": "our DFT code", "energy_above_hull_meV_per_atom": 0, "magnetic_order": "none"}, "run_times": {"this_property": ["VASP, r²SCAN ground state with its core levels, 2 runs: 61 s (6 atoms, 1,408 k-points) and 2.5 min (22 atoms, 7×7×7 k-mesh) on 16 vCPUs (AMD EPYC).", "VASP, r²SCAN ΔSCF core-level binding energy from a ground state and a core-hole run, 3 runs: from 10 min to 15 min (both of those: 88 atoms, 3×3×3 k-mesh) on 16 vCPUs, summing to 40 min.", "Together these used 12 vCPU-hours.", "Its runs, timed or not, include those on its reference."]}}